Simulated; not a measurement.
{"material": "amorphous Zr₀.₇Y₀.₃O₁.₈₅ on GaN", "family": "amorphous insulators on GaN and silicon carbide", "design": {"channel": "GaN", "host": "Zr", "guest": "Y", "share": 0.3, "nitrogen": 0}, "what": "one periodic stack of amorphous Zr₀.₇Y₀.₃O₁.₈₅ and GaN(0001), with two interfaces", "formula": "Ga120Y12Zr28H18N120O83", "method": "Quenched from the melt with the learned potential PET-MAD, and partly relaxed in r²SCAN with the channel's inner planes held. The barriers use this stack's line-up, HSE06 edges for the channel, and dielectric-dependent PBE0 edges for the vibrating glass. The channel is two mirrored halves, whose backs are capped with hydrogen and face each other across a gap.", "check_against_measurements": {"summary": "Barriers for holes were compared with 18 photoemission values from three groups, mostly of simple oxides on GaN. A change of insulator within one group's values was 0.63 eV off, against 1.03 eV for predicting no change, but among the metal oxides alone it was hardly better than predicting no change. Barriers for electrons failed the same check (1.6 eV off, no better than no change), and oxynitrides, the interface's own dipole and the other properties are unchecked.", "properties": {"barrier for holes": {"bar": "missed, with an error in a change of 0.63 eV, where 0.5 was allowed and predicting no change gives 1.03", "least_change_taken_as_resolved": "0.65 eV"}}, "failed": {"barrier for electrons": "an error in a change of 1.63 eV, against a bar of 0.50 and 1.60 for predicting no change"}}, "known_limit": "Against 12 measured cases on GaN and SiC, ten of this method's conduction edges were within about 0.8 eV, as often high as low. MgO's was about 3 eV too low, and that of an oxide of Al and Ti 1.5 eV too high. So a change in the barrier for electrons between insulators was no better than predicting none.", "caveats": ["By our own rule, a cell is partly crystallised if its cations' strongest Bragg peak is over half a perfect crystal's. Glassy ones have 0.15 to 0.4 of it, and some lie between.", "The hybrid's gaps of these glasses can miss those of real films by about 2 eV either way. Silica's is 9.9 eV against a measured 8.9 (Afanas'ev and Stesmans, 2000), and MgO's barriers on GaN are 2.3 eV for holes and 0.1 for electrons, against a measured 1.2 and 2.8 (Supardan and colleagues, 2019)."], "against_photoemission": "This very pair wasn't compared. In the check's ZrO₂ on GaN, the insulator's conduction edge over the channel's valence edge is 0.32 eV below one group's measured value, and the barrier for holes is 0.75 eV above one group's measured value. This design may miss by another amount.", "quench_ps": 13.8, "partly_crystallised": false, "strongest_bragg_peak_of_the_cations": 0.296, "barriers_ev": {"electrons": 1.176, "holes": 1.447}, "r2scan_gap_at_one_k_point_ev": 2.308, "largest_force_left_ev_angstrom": 0.078, "structure_from_learned_potential": {"lattice_angstrom": [[9.567, 5.524, 0.0], [-9.567, 5.524, 0.0], [0.0, 0.0, 47.049]], "sites_fractional": [["Ga", 0.01, 0.5027, 0.5951], ["Ga", 0.1686, 0.8369, 0.5945], ["Ga", 0.0069, 0.0059, 0.5968], ["Ga", 0.1727, 0.3345, 0.5983], ["Ga", 0.3378, 0.6677, 0.594], ["Ga", 0.3379, 0.1673, 0.5986], ["Ga", 0.5038, 0.5013, 0.5967], ["Ga", 0.6747, 0.8342, 0.596], ["Ga", 0.4967, 0.9945, 0.5953], ["Ga", 0.6747, 0.3349, 0.598], ["Ga", 0.8384, 0.666, 0.5944], ["Ga", 0.832, 0.1645, 0.5978], ["N", 0.1724, 0.6705, 0.5813], ["N", 0.3358, 0.004, 0.5819], ["N", 0.1736, 0.1702, 0.5832], ["N", 0.3362, 0.4991, 0.5826], ["N", 0.5073, 0.833, 0.5823], ["N", 0.5064, 0.3347, 0.5846], ["N", 0.67, 0.6656, 0.5822], ["N", 0.8387, 0.0028, 0.5828], ["N", 0.6663, 0.1649, 0.5834], ["N", 0.8392, 0.4985, 0.5822], ["N", 0.001, 0.8372, 0.5826], ["N", 0.0028, 0.3298, 0.5842], ["Ga", 0.1672, 0.6672, 0.5405], ["Ga", 0.3338, 0.0014, 0.541], ["Ga", 0.168, 0.1674, 0.5418], ["Ga", 0.3333, 0.499, 0.5412], ["Ga", 0.5015, 0.8336, 0.5409], ["Ga", 0.5009, 0.3331, 0.5422], ["Ga", 0.6666, 0.6664, 0.541], ["Ga", 0.8343, 0.0008, 0.5414], ["Ga", 0.6669, 0.1669, 0.5417], ["Ga", 0.8337, 0.4992, 0.5411], ["Ga", 1.0, 0.8345, 0.541], ["Ga", 0.0004, 0.332, 0.542], ["N", 0.0, 0.5, 0.5275], ["N", 0.1667, 0.8333, 0.5275], ["N", 0.0, 0.0, 0.5275], ["N", 0.1667, 0.3333, 0.5275], ["N", 0.3333, 0.6667, 0.5275], ["N", 0.3333, 0.1667, 0.5275], ["N", 0.5, 0.5, 0.5275], ["N", 0.6667, 0.8333, 0.5275], ["N", 0.5, 0.0, 0.5275], ["N", 0.6667, 0.3333, 0.5275], ["N", 0.8333, 0.6667, 0.5275], ["N", 0.8333, 0.1667, 0.5275], ["Ga", 0.0, 0.5, 0.4859], ["Ga", 0.1667, 0.8333, 0.4859], ["Ga", 0.0, 0.0, 0.4859], ["Ga", 0.1667, 0.3333, 0.4859], ["Ga", 0.3333, 0.6667, 0.4859], ["Ga", 0.3333, 0.1667, 0.4859], ["Ga", 0.5, 0.5, 0.4859], ["Ga", 0.6667, 0.8333, 0.4859], ["Ga", 0.5, 0.0, 0.4859], ["Ga", 0.6667, 0.3333, 0.4859], ["Ga", 0.8333, 0.6667, 0.4859], ["Ga", 0.8333, 0.1667, 0.4859], ["N", 0.1667, 0.6667, 0.4723], ["N", 0.3333, 1.0, 0.4723], ["N", 0.1667, 0.1667, 0.4723], ["N", 0.3333, 0.5, 0.4723], ["N", 0.5, 0.8333, 0.4723], ["N", 0.5, 0.3333, 0.4723], ["N", 0.6667, 0.6667, 0.4723], ["N", 0.8333, 1.0, 0.4723], ["N", 0.6667, 0.1667, 0.4723], ["N", 0.8333, 0.5, 0.4723], ["N", 0.0, 0.8333, 0.4723], ["N", 1.0, 0.3333, 0.4723], ["Ga", 0.1667, 0.6667, 0.4307], ["Ga", 0.3333, 1.0, 0.4307], ["Ga", 0.1667, 0.1667, 0.4307], ["Ga", 0.3333, 0.5, 0.4307], ["Ga", 0.5, 0.8333, 0.4307], ["Ga", 0.5, 0.3333, 0.4307], ["Ga", 0.6667, 0.6667, 0.4307], ["Ga", 0.8333, 1.0, 0.4307], ["Ga", 0.6667, 0.1667, 0.4307], ["Ga", 0.8333, 0.5, 0.4307], ["Ga", 0.0, 0.8333, 0.4307], ["Ga", 1.0, 0.3333, 0.4307], ["N", 0.0, 0.5, 0.4171], ["N", 0.1667, 0.8333, 0.4171], ["N", 0.0, 0.0, 0.4171], ["N", 0.1667, 0.3333, 0.4171], ["N", 0.3333, 0.6667, 0.4171], ["N", 0.3333, 0.1667, 0.4171], ["N", 0.5, 0.5, 0.4171], ["N", 0.6667, 0.8333, 0.4171], ["N", 0.5, 0.0, 0.4171], ["N", 0.6667, 0.3333, 0.4171], ["N", 0.8333, 0.6667, 0.4171], ["N", 0.8333, 0.1667, 0.4171], ["Ga", 0.0, 0.5, 0.3755], ["Ga", 0.1667, 0.8333, 0.3755], ["Ga", 0.0, 0.0, 0.3755], ["Ga", 0.1667, 0.3333, 0.3755], ["Ga", 0.3333, 0.6667, 0.3755], ["Ga", 0.3333, 0.1667, 0.3755], ["Ga", 0.5, 0.5, 0.3755], ["Ga", 0.6667, 0.8333, 0.3755], ["Ga", 0.5, 0.0, 0.3755], ["Ga", 0.6667, 0.3333, 0.3755], ["Ga", 0.8333, 0.6667, 0.3755], ["Ga", 0.8333, 0.1667, 0.3755], ["N", 0.1667, 0.6667, 0.3619], ["N", 0.3333, 1.0, 0.3619], ["N", 0.1667, 0.1667, 0.3619], ["N", 0.3333, 0.5, 0.3619], ["N", 0.5, 0.8333, 0.3619], ["N", 0.5, 0.3333, 0.3619], ["N", 0.6667, 0.6667, 0.3619], ["N", 0.8333, 1.0, 0.3619], ["N", 0.6667, 0.1667, 0.3619], ["N", 0.8333, 0.5, 0.3619], ["N", 0.0, 0.8333, 0.3619], ["N", 1.0, 0.3333, 0.3619], ["H", 0.3333, 1.0, 0.3403], ["H", 0.1667, 0.1667, 0.3403], ["H", 0.3333, 0.5, 0.3403], ["H", 0.5, 0.8333, 0.3403], ["H", 0.6667, 0.6667, 0.3403], ["H", 0.6667, 0.1667, 0.3403], ["H", 0.8333, 0.5, 0.3403], ["H", 0.0, 0.8333, 0.3403], ["H", 1.0, 0.3333, 0.3403], ["Ga", 0.0013, 0.5031, 0.0001], ["Ga", 0.1655, 0.8372, 0.999], ["Ga", 0.9983, 0.0059, 0.999], ["Ga", 0.1616, 0.3336, 0.0008], ["Ga", 0.3376, 0.6783, 0.9999], ["Ga", 0.3313, 0.1691, 0.9993], ["Ga", 0.4946, 0.5017, 0.001], ["Ga", 0.6671, 0.8351, 0.0006], ["Ga", 0.5028, 0.0051, 0.0004], ["Ga", 0.6655, 0.3393, 0.0026], ["Ga", 0.8286, 0.6645, 0.9986], ["Ga", 0.8299, 0.1679, 0.0023], ["N", 0.1682, 0.6728, 0.0132], ["N", 0.3328, 0.0014, 0.0127], ["N", 0.1654, 0.1693, 0.0138], ["N", 0.3286, 0.5045, 0.0131], ["N", 0.503, 0.8395, 0.0145], ["N", 0.495, 0.3351, 0.014], ["N", 0.6656, 0.6664, 0.0133], ["N", 0.8328, 0.0017, 0.0141], ["N", 0.665, 0.1715, 0.0148], ["N", 0.8354, 0.5048, 0.014], ["N", 0.9958, 0.835, 0.0118], ["N", 0.9974, 0.3362, 0.0143], ["Ga", 0.1672, 0.6677, 0.0548], ["Ga", 0.3334, 1.0, 0.0547], ["Ga", 0.1666, 0.1666, 0.055], ["Ga", 0.3324, 0.5006, 0.055], ["Ga", 0.5004, 0.834, 0.0555], ["Ga", 0.4987, 0.3331, 0.0554], ["Ga", 0.6672, 0.6665, 0.055], ["Ga", 0.8335, 0.9998, 0.0553], ["Ga", 0.6663, 0.167, 0.0558], ["Ga", 0.8345, 0.5014, 0.0553], ["Ga", 0.9995, 0.8336, 0.0543], ["Ga", 0.9999, 0.3339, 0.0555], ["N", 0.0, 0.5, 0.0688], ["N", 0.1667, 0.8333, 0.0688], ["N", 0.0, 0.0, 0.0688], ["N", 0.1667, 0.3333, 0.0688], ["N", 0.3333, 0.6667, 0.0688], ["N", 0.3333, 0.1667, 0.0688], ["N", 0.5, 0.5, 0.0688], ["N", 0.6667, 0.8333, 0.0688], ["N", 0.5, 0.0, 0.0688], ["N", 0.6667, 0.3333, 0.0688], ["N", 0.8333, 0.6667, 0.0688], ["N", 0.8333, 0.1667, 0.0688], ["Ga", 0.0, 0.5, 0.1104], ["Ga", 0.1667, 0.8333, 0.1104], ["Ga", 0.0, 0.0, 0.1104], ["Ga", 0.1667, 0.3333, 0.1104], ["Ga", 0.3333, 0.6667, 0.1104], ["Ga", 0.3333, 0.1667, 0.1104], ["Ga", 0.5, 0.5, 0.1104], ["Ga", 0.6667, 0.8333, 0.1104], ["Ga", 0.5, 0.0, 0.1104], ["Ga", 0.6667, 0.3333, 0.1104], ["Ga", 0.8333, 0.6667, 0.1104], ["Ga", 0.8333, 0.1667, 0.1104], ["N", 0.1667, 0.6667, 0.124], ["N", 0.3333, 1.0, 0.124], ["N", 0.1667, 0.1667, 0.124], ["N", 0.3333, 0.5, 0.124], ["N", 0.5, 0.8333, 0.124], ["N", 0.5, 0.3333, 0.124], ["N", 0.6667, 0.6667, 0.124], ["N", 0.8333, 1.0, 0.124], ["N", 0.6667, 0.1667, 0.124], ["N", 0.8333, 0.5, 0.124], ["N", 0.0, 0.8333, 0.124], ["N", 1.0, 0.3333, 0.124], ["Ga", 0.1667, 0.6667, 0.1656], ["Ga", 0.3333, 1.0, 0.1656], ["Ga", 0.1667, 0.1667, 0.1656], ["Ga", 0.3333, 0.5, 0.1656], ["Ga", 0.5, 0.8333, 0.1656], ["Ga", 0.5, 0.3333, 0.1656], ["Ga", 0.6667, 0.6667, 0.1656], ["Ga", 0.8333, 1.0, 0.1656], ["Ga", 0.6667, 0.1667, 0.1656], ["Ga", 0.8333, 0.5, 0.1656], ["Ga", 0.0, 0.8333, 0.1656], ["Ga", 1.0, 0.3333, 0.1656], ["N", 0.0, 0.5, 0.1792], ["N", 0.1667, 0.8333, 0.1792], ["N", 0.0, 0.0, 0.1792], ["N", 0.1667, 0.3333, 0.1792], ["N", 0.3333, 0.6667, 0.1792], ["N", 0.3333, 0.1667, 0.1792], ["N", 0.5, 0.5, 0.1792], ["N", 0.6667, 0.8333, 0.1792], ["N", 0.5, 0.0, 0.1792], ["N", 0.6667, 0.3333, 0.1792], ["N", 0.8333, 0.6667, 0.1792], ["N", 0.8333, 0.1667, 0.1792], ["Ga", 0.0, 0.5, 0.2208], ["Ga", 0.1667, 0.8333, 0.2208], ["Ga", 0.0, 0.0, 0.2208], ["Ga", 0.1667, 0.3333, 0.2208], ["Ga", 0.3333, 0.6667, 0.2208], ["Ga", 0.3333, 0.1667, 0.2208], ["Ga", 0.5, 0.5, 0.2208], ["Ga", 0.6667, 0.8333, 0.2208], ["Ga", 0.5, 0.0, 0.2208], ["Ga", 0.6667, 0.3333, 0.2208], ["Ga", 0.8333, 0.6667, 0.2208], ["Ga", 0.8333, 0.1667, 0.2208], ["N", 0.1667, 0.6667, 0.2344], ["N", 0.3333, 1.0, 0.2344], ["N", 0.1667, 0.1667, 0.2344], ["N", 0.3333, 0.5, 0.2344], ["N", 0.5, 0.8333, 0.2344], ["N", 0.5, 0.3333, 0.2344], ["N", 0.6667, 0.6667, 0.2344], ["N", 0.8333, 1.0, 0.2344], ["N", 0.6667, 0.1667, 0.2344], ["N", 0.8333, 0.5, 0.2344], ["N", 0.0, 0.8333, 0.2344], ["N", 1.0, 0.3333, 0.2344], ["H", 0.3333, 1.0, 0.2561], ["H", 0.1667, 0.1667, 0.2561], ["H", 0.3333, 0.5, 0.2561], ["H", 0.5, 0.8333, 0.2561], ["H", 0.6667, 0.6667, 0.2561], ["H", 0.6667, 0.1667, 0.2561], ["H", 0.8333, 0.5, 0.2561], ["H", 0.0, 0.8333, 0.2561], ["H", 1.0, 0.3333, 0.2561], ["O", 0.7968, 0.1285, 0.6368], ["O", 0.7303, 0.342, 0.8639], ["O", 0.6059, 0.6623, 0.8049], ["Zr", 0.1924, 0.0656, 0.7719], ["O", 0.5982, 0.4102, 0.8137], ["O", 0.6341, 0.8017, 0.7519], ["Zr", 0.6914, 0.666, 0.6597], ["Zr", 0.9954, 0.662, 0.9377], ["O", 0.5364, 0.6691, 0.6819], ["Zr", 0.3487, 0.5269, 0.6614], ["Zr", 0.1903, 0.1738, 0.6632], ["O", 0.8138, 0.6327, 0.9573], ["Y", 0.9638, 0.388, 0.8781], ["Y", 0.3759, 0.0342, 0.7183], ["O", 0.3661, 0.7112, 0.9607], ["O", 0.5705, 0.2263, 0.7018], ["O", 0.0045, 0.5502, 0.8428], ["Zr", 0.9829, 0.1996, 0.9352], ["Zr", 0.7898, 0.4872, 0.8348], ["Zr", 0.2462, 0.2622, 0.8887], ["O", 0.7686, 0.3222, 0.7487], ["O", 0.7539, 0.9589, 0.9091], ["O", 0.0313, 0.6, 0.9002], ["Y", 0.6633, 0.0124, 0.8698], ["O", 0.1304, 0.3641, 0.9051], ["Zr", 0.9813, 0.1343, 0.829], ["O", 0.5348, 0.0208, 0.9609], ["O", 0.8406, 0.1395, 0.7607], ["O", 0.4636, 0.962, 0.6337], ["O", 0.0088, 0.8314, 0.9079], ["O", 0.7083, 0.3345, 0.6375], ["Zr", 0.6143, 0.2961, 0.7825], ["O", 0.6023, 0.1102, 0.7954], ["Y", 0.5055, 0.8027, 0.7122], ["O", 0.2857, 0.1961, 0.7395], ["O", 0.2029, 0.8971, 0.7886], ["O", 0.4401, 0.8301, 0.7992], ["O", 0.2743, 0.6339, 0.6877], ["O", 0.8906, 0.709, 0.7993], ["O", 0.2507, 0.8081, 0.8396], ["O", 0.829, 0.6383, 0.6334], ["O", 0.0807, 0.3737, 0.7372], ["O", 0.0646, 0.1038, 0.9089], ["O", 0.6607, 0.35, 0.9636], ["O", 0.41, 0.439, 0.9084], ["Zr", 0.5452, 0.8635, 0.9372], ["Zr", 0.7138, 0.4159, 0.7178], ["Y", 0.3484, 0.347, 0.8195], ["O", 0.8229, 0.1704, 0.9631], ["O", 0.1847, 0.0123, 0.691], ["O", 0.8556, 0.2698, 0.9154], ["Zr", 0.79, 0.7924, 0.823], ["O", 0.0518, 0.6927, 0.6806], ["Y", 0.6099, 0.1232, 0.6613], ["O", 0.5103, 0.5298, 0.6361], ["O", 0.1404, 0.3337, 0.9613], ["O", 0.0221, 0.0463, 0.6363], ["O", 0.8697, 0.1712, 0.858], ["O", 0.0852, 0.5771, 0.7744], ["O", 0.8566, 0.8348, 0.6837], ["O", 0.9141, 0.6263, 0.7327], ["Zr", 0.2799, 0.7932, 0.6559], ["Zr", 0.6185, 0.4953, 0.9351], ["O", 0.207, 0.349, 0.6378], ["O", 0.4081, 0.5789, 0.7335], ["Zr", 0.6781, 0.2076, 0.9387], ["O", 0.8139, 0.3901, 0.8002], ["O", 0.5239, 0.9744, 0.7423], ["O", 0.8313, 0.6717, 0.8551], ["O", 0.3064, 0.145, 0.9609], ["Y", 0.503, 0.6098, 0.8748], ["O", 0.3959, 0.1607, 0.7922], ["Zr", 0.3939, 0.9721, 0.8127], ["O", 0.1677, 0.8405, 0.6328], ["Zr", 0.0212, 0.833, 0.7048], ["O", 0.3433, 0.5366, 0.8402], ["O", 0.0074, 0.0333, 0.9596], ["O", 0.0004, 0.1479, 0.6876], ["Zr", 0.551, 0.5959, 0.7653], ["O", 0.6098, 0.4505, 0.7516], ["O", 0.4963, 0.0616, 0.8506], ["Y", 0.2348, 0.6261, 0.8172], ["O", 0.6604, 0.8284, 0.9619], ["O", 0.1655, 0.2459, 0.8512], ["O", 0.6779, 0.8129, 0.86], ["O", 0.7318, 0.536, 0.6842], ["O", 0.4451, 0.7147, 0.9063], ["Zr", 0.0271, 0.7327, 0.7684], ["O", 0.3347, 0.6664, 0.6336], ["Zr", 0.6474, 0.9728, 0.7736], ["Zr", 0.1599, 0.0171, 0.9356], ["O", 0.0287, 0.5147, 0.6338], ["O", 0.3589, 0.4314, 0.7765], ["O", 0.8052, 0.9724, 0.8077], ["O", 0.7084, 0.021, 0.69], ["O", 0.4805, 0.5007, 0.9616], ["O", 0.0354, 0.3291, 0.8096], ["O", 0.1873, 0.8101, 0.7302], ["Zr", 0.2686, 0.375, 0.734], ["O", 0.4304, 0.3177, 0.8616], ["O", 0.6921, 0.6544, 0.9058], ["O", 0.8822, 0.3993, 0.6948], ["O", 0.2934, 0.3596, 0.6909], ["O", 0.5692, 0.0664, 0.9059], ["O", 0.4156, 0.9241, 0.6865], ["Zr", 0.8798, 0.5081, 0.6564], ["O", 0.3292, 0.1726, 0.6377], ["O", 0.1412, 0.8398, 0.9583], ["O", 0.9519, 0.9466, 0.8523], ["O", 0.0181, 0.5303, 0.9614], ["O", 0.6095, 0.3305, 0.9134], ["O", 0.7178, 0.834, 0.6346], ["Y", 0.0973, 0.5866, 0.7164], ["Zr", 0.9473, 0.3546, 0.7763], ["Zr", 0.5082, 0.2046, 0.8797], ["O", 0.0284, 0.9081, 0.7486], ["Y", 0.3017, 0.5183, 0.9363], ["O", 0.136, 0.1537, 0.7996], ["Zr", 0.8477, 0.0062, 0.6611], ["Y", 0.8716, 0.2015, 0.7151], ["O", 0.3054, 0.1138, 0.9003], ["Zr", 0.8412, 0.8544, 0.8913], ["Y", 0.0633, 0.7491, 0.8655]]}, "structure_after_r2scan": {"lattice_angstrom": [[9.567, 5.524, 0.0], [-9.567, 5.524, 0.0], [0.0, 0.0, 47.049]], "sites_fractional": [["Ga", 0.0077, 0.5005, 0.5952], ["Ga", 0.1667, 0.8345, 0.5945], ["Ga", 0.0047, 0.0038, 0.5968], ["Ga", 0.1705, 0.3321, 0.5983], ["Ga", 0.3361, 0.6655, 0.5941], ["Ga", 0.3356, 0.1654, 0.5985], ["Ga", 0.5017, 0.4994, 0.5967], ["Ga", 0.673, 0.8319, 0.5961], ["Ga", 0.4944, 0.9921, 0.5954], ["Ga", 0.6726, 0.3323, 0.598], ["Ga", 0.836, 0.6635, 0.5947], ["Ga", 0.8295, 0.1617, 0.5979], ["N", 0.1708, 0.6683, 0.5814], ["N", 0.3337, 0.0019, 0.582], ["N", 0.1715, 0.1683, 0.5832], ["N", 0.3344, 0.4971, 0.5826], ["N", 0.5058, 0.831, 0.5824], ["N", 0.5046, 0.3329, 0.5847], ["N", 0.6683, 0.6637, 0.5823], ["N", 0.8369, 0.0006, 0.5828], ["N", 0.6643, 0.1626, 0.5834], ["N", 0.8373, 0.4966, 0.5822], ["N", 0.9989, 0.8349, 0.5827], ["N", 0.0008, 0.3277, 0.5842], ["Ga", 0.167, 0.667, 0.5405], ["Ga", 0.3336, 0.0012, 0.541], ["Ga", 0.1677, 0.1672, 0.5418], ["Ga", 0.3332, 0.4988, 0.5412], ["Ga", 0.5013, 0.8334, 0.541], ["Ga", 0.5007, 0.3329, 0.5423], ["Ga", 0.6665, 0.6662, 0.5411], ["Ga", 0.8341, 0.0005, 0.5415], ["Ga", 0.6666, 0.1665, 0.5418], ["Ga", 0.8334, 0.4989, 0.5411], ["Ga", 0.9997, 0.8341, 0.5411], ["Ga", 0.0002, 0.3318, 0.542], ["N", 0.0, 0.5, 0.5275], ["N", 0.1667, 0.8333, 0.5275], ["N", 0.0, 0.0, 0.5275], ["N", 0.1667, 0.3333, 0.5275], ["N", 0.3333, 0.6667, 0.5275], ["N", 0.3333, 0.1667, 0.5275], ["N", 0.5, 0.5, 0.5275], ["N", 0.6667, 0.8333, 0.5275], ["N", 0.5, 0.0, 0.5275], ["N", 0.6667, 0.3333, 0.5275], ["N", 0.8333, 0.6667, 0.5275], ["N", 0.8333, 0.1667, 0.5275], ["Ga", 0.0, 0.5, 0.4859], ["Ga", 0.1667, 0.8333, 0.4859], ["Ga", 0.0, 0.0, 0.4859], ["Ga", 0.1667, 0.3333, 0.4859], ["Ga", 0.3333, 0.6667, 0.4859], ["Ga", 0.3333, 0.1667, 0.4859], ["Ga", 0.5, 0.5, 0.4859], ["Ga", 0.6667, 0.8333, 0.4859], ["Ga", 0.5, 0.0, 0.4859], ["Ga", 0.6667, 0.3333, 0.4859], ["Ga", 0.8333, 0.6667, 0.4859], ["Ga", 0.8333, 0.1667, 0.4859], ["N", 0.1667, 0.6667, 0.4723], ["N", 0.3333, 1.0, 0.4723], ["N", 0.1667, 0.1667, 0.4723], ["N", 0.3333, 0.5, 0.4723], ["N", 0.5, 0.8333, 0.4723], ["N", 0.5, 0.3333, 0.4723], ["N", 0.6667, 0.6667, 0.4723], ["N", 0.8333, 1.0, 0.4723], ["N", 0.6667, 0.1667, 0.4723], ["N", 0.8333, 0.5, 0.4723], ["N", 0.0, 0.8333, 0.4723], ["N", 1.0, 0.3333, 0.4723], ["Ga", 0.1667, 0.6667, 0.4307], ["Ga", 0.3333, 1.0, 0.4307], ["Ga", 0.1667, 0.1667, 0.4307], ["Ga", 0.3333, 0.5, 0.4307], ["Ga", 0.5, 0.8333, 0.4307], ["Ga", 0.5, 0.3333, 0.4307], ["Ga", 0.6667, 0.6667, 0.4307], ["Ga", 0.8333, 1.0, 0.4307], ["Ga", 0.6667, 0.1667, 0.4307], ["Ga", 0.8333, 0.5, 0.4307], ["Ga", 0.0, 0.8333, 0.4307], ["Ga", 1.0, 0.3333, 0.4307], ["N", 0.0, 0.5, 0.4171], ["N", 0.1667, 0.8333, 0.4171], ["N", 0.0, 0.0, 0.4171], ["N", 0.1667, 0.3333, 0.4171], ["N", 0.3333, 0.6667, 0.4171], ["N", 0.3333, 0.1667, 0.4171], ["N", 0.5, 0.5, 0.4171], ["N", 0.6667, 0.8333, 0.4171], ["N", 0.5, 0.0, 0.4171], ["N", 0.6667, 0.3333, 0.4171], ["N", 0.8333, 0.6667, 0.4171], ["N", 0.8333, 0.1667, 0.4171], ["Ga", 0.0, 0.5, 0.3755], ["Ga", 0.1667, 0.8333, 0.3755], ["Ga", 0.0, 0.0, 0.3755], ["Ga", 0.1667, 0.3333, 0.3755], ["Ga", 0.3333, 0.6667, 0.3755], ["Ga", 0.3333, 0.1667, 0.3755], ["Ga", 0.5, 0.5, 0.3755], ["Ga", 0.6667, 0.8333, 0.3755], ["Ga", 0.5, 0.0, 0.3755], ["Ga", 0.6667, 0.3333, 0.3755], ["Ga", 0.8333, 0.6667, 0.3755], ["Ga", 0.8333, 0.1667, 0.3755], ["N", 0.1667, 0.6667, 0.3619], ["N", 0.3333, 1.0, 0.3619], ["N", 0.1667, 0.1667, 0.3619], ["N", 0.3333, 0.5, 0.3619], ["N", 0.5, 0.8333, 0.3619], ["N", 0.5, 0.3333, 0.3619], ["N", 0.6667, 0.6667, 0.3619], ["N", 0.8333, 1.0, 0.3619], ["N", 0.6667, 0.1667, 0.3619], ["N", 0.8333, 0.5, 0.3619], ["N", 0.0, 0.8333, 0.3619], ["N", 1.0, 0.3333, 0.3619], ["H", 0.3333, 1.0, 0.3403], ["H", 0.1667, 0.1667, 0.3403], ["H", 0.3333, 0.5, 0.3403], ["H", 0.5, 0.8333, 0.3403], ["H", 0.6667, 0.6667, 0.3403], ["H", 0.6667, 0.1667, 0.3403], ["H", 0.8333, 0.5, 0.3403], ["H", 0.0, 0.8333, 0.3403], ["H", 1.0, 0.3333, 0.3403], ["Ga", 0.0003, 0.5013, 0.0001], ["Ga", 0.1641, 0.8347, 0.9988], ["Ga", 0.9973, 0.0037, 0.999], ["Ga", 0.1608, 0.3317, 0.0008], ["Ga", 0.3367, 0.6762, 0.9996], ["Ga", 0.3299, 0.1667, 0.9989], ["Ga", 0.4938, 0.5001, 0.001], ["Ga", 0.6662, 0.8334, 0.0002], ["Ga", 0.5019, 0.0024, 1.0], ["Ga", 0.6647, 0.3369, 0.0023], ["Ga", 0.8269, 0.6618, 0.9983], ["Ga", 0.8292, 0.1661, 0.0021], ["N", 0.1676, 0.6712, 0.0131], ["N", 0.332, 0.9994, 0.0125], ["N", 0.1648, 0.1675, 0.0138], ["N", 0.3278, 0.503, 0.0131], ["N", 0.5022, 0.8375, 0.0143], ["N", 0.4944, 0.3331, 0.0139], ["N", 0.6648, 0.665, 0.0133], ["N", 0.8319, 0.9999, 0.014], ["N", 0.664, 0.1692, 0.0146], ["N", 0.8342, 0.5028, 0.014], ["N", 0.9947, 0.8326, 0.0117], ["N", 0.9967, 0.3345, 0.0143], ["Ga", 0.1672, 0.6677, 0.0547], ["Ga", 0.3332, 0.9998, 0.0545], ["Ga", 0.1665, 0.1667, 0.055], ["Ga", 0.3323, 0.5006, 0.0549], ["Ga", 0.5004, 0.834, 0.0553], ["Ga", 0.4985, 0.3328, 0.0553], ["Ga", 0.6672, 0.6666, 0.0549], ["Ga", 0.8335, 0.9997, 0.0553], ["Ga", 0.666, 0.1666, 0.0557], ["Ga", 0.8341, 0.5011, 0.0552], ["Ga", 0.9989, 0.8331, 0.0542], ["Ga", 0.9998, 0.3339, 0.0555], ["N", 0.0, 0.5, 0.0688], ["N", 0.1667, 0.8333, 0.0688], ["N", 0.0, 0.0, 0.0688], ["N", 0.1667, 0.3333, 0.0688], ["N", 0.3333, 0.6667, 0.0688], ["N", 0.3333, 0.1667, 0.0688], ["N", 0.5, 0.5, 0.0688], ["N", 0.6667, 0.8333, 0.0688], ["N", 0.5, 0.0, 0.0688], ["N", 0.6667, 0.3333, 0.0688], ["N", 0.8333, 0.6667, 0.0688], ["N", 0.8333, 0.1667, 0.0688], ["Ga", 0.0, 0.5, 0.1104], ["Ga", 0.1667, 0.8333, 0.1104], ["Ga", 0.0, 0.0, 0.1104], ["Ga", 0.1667, 0.3333, 0.1104], ["Ga", 0.3333, 0.6667, 0.1104], ["Ga", 0.3333, 0.1667, 0.1104], ["Ga", 0.5, 0.5, 0.1104], ["Ga", 0.6667, 0.8333, 0.1104], ["Ga", 0.5, 0.0, 0.1104], ["Ga", 0.6667, 0.3333, 0.1104], ["Ga", 0.8333, 0.6667, 0.1104], ["Ga", 0.8333, 0.1667, 0.1104], ["N", 0.1667, 0.6667, 0.124], ["N", 0.3333, 1.0, 0.124], ["N", 0.1667, 0.1667, 0.124], ["N", 0.3333, 0.5, 0.124], ["N", 0.5, 0.8333, 0.124], ["N", 0.5, 0.3333, 0.124], ["N", 0.6667, 0.6667, 0.124], ["N", 0.8333, 1.0, 0.124], ["N", 0.6667, 0.1667, 0.124], ["N", 0.8333, 0.5, 0.124], ["N", 0.0, 0.8333, 0.124], ["N", 1.0, 0.3333, 0.124], ["Ga", 0.1667, 0.6667, 0.1656], ["Ga", 0.3333, 1.0, 0.1656], ["Ga", 0.1667, 0.1667, 0.1656], ["Ga", 0.3333, 0.5, 0.1656], ["Ga", 0.5, 0.8333, 0.1656], ["Ga", 0.5, 0.3333, 0.1656], ["Ga", 0.6667, 0.6667, 0.1656], ["Ga", 0.8333, 1.0, 0.1656], ["Ga", 0.6667, 0.1667, 0.1656], ["Ga", 0.8333, 0.5, 0.1656], ["Ga", 0.0, 0.8333, 0.1656], ["Ga", 1.0, 0.3333, 0.1656], ["N", 0.0, 0.5, 0.1792], ["N", 0.1667, 0.8333, 0.1792], ["N", 0.0, 0.0, 0.1792], ["N", 0.1667, 0.3333, 0.1792], ["N", 0.3333, 0.6667, 0.1792], ["N", 0.3333, 0.1667, 0.1792], ["N", 0.5, 0.5, 0.1792], ["N", 0.6667, 0.8333, 0.1792], ["N", 0.5, 0.0, 0.1792], ["N", 0.6667, 0.3333, 0.1792], ["N", 0.8333, 0.6667, 0.1792], ["N", 0.8333, 0.1667, 0.1792], ["Ga", 0.0, 0.5, 0.2208], ["Ga", 0.1667, 0.8333, 0.2208], ["Ga", 0.0, 0.0, 0.2208], ["Ga", 0.1667, 0.3333, 0.2208], ["Ga", 0.3333, 0.6667, 0.2208], ["Ga", 0.3333, 0.1667, 0.2208], ["Ga", 0.5, 0.5, 0.2208], ["Ga", 0.6667, 0.8333, 0.2208], ["Ga", 0.5, 0.0, 0.2208], ["Ga", 0.6667, 0.3333, 0.2208], ["Ga", 0.8333, 0.6667, 0.2208], ["Ga", 0.8333, 0.1667, 0.2208], ["N", 0.1667, 0.6667, 0.2344], ["N", 0.3333, 1.0, 0.2344], ["N", 0.1667, 0.1667, 0.2344], ["N", 0.3333, 0.5, 0.2344], ["N", 0.5, 0.8333, 0.2344], ["N", 0.5, 0.3333, 0.2344], ["N", 0.6667, 0.6667, 0.2344], ["N", 0.8333, 1.0, 0.2344], ["N", 0.6667, 0.1667, 0.2344], ["N", 0.8333, 0.5, 0.2344], ["N", 0.0, 0.8333, 0.2344], ["N", 1.0, 0.3333, 0.2344], ["H", 0.3333, 1.0, 0.2561], ["H", 0.1667, 0.1667, 0.2561], ["H", 0.3333, 0.5, 0.2561], ["H", 0.5, 0.8333, 0.2561], ["H", 0.6667, 0.6667, 0.2561], ["H", 0.6667, 0.1667, 0.2561], ["H", 0.8333, 0.5, 0.2561], ["H", 0.0, 0.8333, 0.2561], ["H", 1.0, 0.3333, 0.2561], ["O", 0.7912, 0.1226, 0.6366], ["O", 0.7223, 0.3336, 0.8637], ["O", 0.5957, 0.6502, 0.8049], ["Zr", 0.1828, 0.0527, 0.7718], ["O", 0.5899, 0.3978, 0.8134], ["O", 0.6231, 0.791, 0.7519], ["Zr", 0.6865, 0.6612, 0.6601], ["Zr", 0.9891, 0.6549, 0.9377], ["O", 0.5306, 0.6636, 0.6819], ["Zr", 0.3434, 0.521, 0.6614], ["Zr", 0.1853, 0.1674, 0.6632], ["O", 0.8079, 0.6245, 0.9574], ["Y", 0.9568, 0.3776, 0.8776], ["Y", 0.3701, 0.027, 0.7185], ["O", 0.3637, 0.7051, 0.9605], ["O", 0.5647, 0.2191, 0.7021], ["O", 0.9962, 0.5398, 0.8427], ["Zr", 0.9819, 0.1959, 0.9353], ["Zr", 0.7819, 0.4778, 0.8344], ["Zr", 0.2411, 0.2533, 0.8886], ["O", 0.7622, 0.3144, 0.7491], ["O", 0.7429, 0.9422, 0.9079], ["O", 0.0224, 0.5885, 0.9004], ["Y", 0.6557, 0.999, 0.8688], ["O", 0.1278, 0.3576, 0.9047], ["Zr", 0.973, 0.1225, 0.829], ["O", 0.5329, 0.0137, 0.9606], ["O", 0.8321, 0.1298, 0.7611], ["O", 0.4586, 0.9582, 0.6337], ["O", 0.003, 0.8231, 0.9077], ["O", 0.7038, 0.3289, 0.6374], ["Zr", 0.6063, 0.283, 0.7826], ["O", 0.5916, 0.0965, 0.7958], ["Y", 0.4973, 0.7941, 0.7123], ["O", 0.2736, 0.1837, 0.7393], ["O", 0.1898, 0.8833, 0.7893], ["O", 0.4299, 0.8173, 0.799], ["O", 0.2675, 0.6275, 0.6876], ["O", 0.8768, 0.6907, 0.7996], ["O", 0.2425, 0.7947, 0.8398], ["O", 0.8228, 0.6321, 0.6336], ["O", 0.0723, 0.3645, 0.7373], ["O", 0.0618, 0.0981, 0.9092], ["O", 0.6572, 0.3421, 0.9633], ["O", 0.4056, 0.4273, 0.9091], ["Zr", 0.5421, 0.8554, 0.9364], ["Zr", 0.7086, 0.4094, 0.718], ["Y", 0.3379, 0.3334, 0.8192], ["O", 0.8213, 0.1659, 0.9631], ["O", 0.1775, 0.0044, 0.6909], ["O", 0.8518, 0.2598, 0.915], ["Zr", 0.7786, 0.7802, 0.8228], ["O", 0.0454, 0.6854, 0.6809], ["Y", 0.6043, 0.1173, 0.6615], ["O", 0.5056, 0.5258, 0.6361], ["O", 0.1386, 0.3293, 0.9614], ["O", 0.0179, 0.0426, 0.6362], ["O", 0.861, 0.1618, 0.8574], ["O", 0.0758, 0.5665, 0.7746], ["O", 0.8517, 0.8298, 0.6836], ["O", 0.9072, 0.6163, 0.7326], ["Zr", 0.2743, 0.7869, 0.6559], ["Zr", 0.6094, 0.4819, 0.9352], ["O", 0.2024, 0.3448, 0.6378], ["O", 0.3984, 0.5679, 0.7332], ["Zr", 0.6741, 0.1989, 0.9383], ["O", 0.8036, 0.3721, 0.8011], ["O", 0.5175, 0.9678, 0.7424], ["O", 0.8234, 0.6627, 0.8554], ["O", 0.3025, 0.1402, 0.9606], ["Y", 0.4934, 0.5934, 0.8744], ["O", 0.3864, 0.1469, 0.7915], ["Zr", 0.3832, 0.9584, 0.8126], ["O", 0.1622, 0.8335, 0.6328], ["Zr", 0.0149, 0.8255, 0.705], ["O", 0.3313, 0.52, 0.8405], ["O", 0.0047, 0.0284, 0.9598], ["O", 0.9947, 0.1436, 0.6877], ["Zr", 0.5408, 0.584, 0.7651], ["O", 0.6, 0.4391, 0.7515], ["O", 0.4878, 0.0494, 0.8506], ["Y", 0.2244, 0.6113, 0.8171], ["O", 0.6588, 0.825, 0.9616], ["O", 0.1575, 0.227, 0.8509], ["O", 0.6655, 0.7961, 0.8595], ["O", 0.7247, 0.5295, 0.6845], ["O", 0.4395, 0.7022, 0.9061], ["Zr", 0.0154, 0.7198, 0.7687], ["O", 0.3307, 0.6622, 0.6336], ["Zr", 0.6383, 0.9612, 0.774], ["Zr", 0.155, 0.0103, 0.9355], ["O", 0.0231, 0.5116, 0.6339], ["O", 0.3489, 0.4204, 0.7764], ["O", 0.7928, 0.9605, 0.808], ["O", 0.7026, 0.015, 0.6899], ["O", 0.4768, 0.4951, 0.9618], ["O", 0.0319, 0.3216, 0.8099], ["O", 0.1802, 0.803, 0.7305], ["Zr", 0.2589, 0.3636, 0.7337], ["O", 0.4252, 0.3116, 0.8617], ["O", 0.6847, 0.6396, 0.9058], ["O", 0.8754, 0.3918, 0.6949], ["O", 0.2882, 0.3528, 0.6907], ["O", 0.5666, 0.0562, 0.9056], ["O", 0.4103, 0.9182, 0.6866], ["Zr", 0.8738, 0.5023, 0.6566], ["O", 0.3245, 0.1683, 0.6376], ["O", 0.1362, 0.8332, 0.9583], ["O", 0.9398, 0.9358, 0.852], ["O", 0.0148, 0.5255, 0.9614], ["O", 0.6022, 0.3175, 0.9133], ["O", 0.7137, 0.8294, 0.6348], ["Y", 0.0911, 0.5787, 0.7167], ["Zr", 0.9397, 0.3435, 0.7766], ["Zr", 0.5026, 0.1954, 0.8791], ["O", 0.0176, 0.8951, 0.7488], ["Y", 0.2991, 0.5115, 0.9361], ["O", 0.1241, 0.1408, 0.7989], ["Zr", 0.843, 0.0017, 0.6612], ["Y", 0.8624, 0.1934, 0.7155], ["O", 0.3002, 0.1049, 0.8999], ["Zr", 0.8302, 0.8368, 0.8908], ["Y", 0.0566, 0.7374, 0.8657]]}, "definitions": "The barrier for holes is the channel's valence edge less the insulator's, and that for electrons is the insulator's conduction edge less the channel's. By our own rule, the glass's valence edge passes over one filled level for every 20 anions, which in oxides usually puts it 0.2 to 0.7 eV under the highest, and with nitrogen can put it further. Its conduction edge passes over up to as many empty levels that are spread over fewer than ten atoms.", "run_times": ["r²SCAN and HSE06 on the channel's crystal (4 atoms): 11 s on 16 vCPUs (Intel Xeon).", "melt, quench and vibrations of the glass with PET-MAD, 6 runs (97 atoms): 1,928 to 1,986 s each on 4 vCPUs (AMD EPYC).", "r²SCAN relaxation of the glass in the DFT code, 6 runs (97 atoms): 87 to 364 s each on 16 vCPUs (AMD EPYC, Intel Xeon).", "levels of the glass in the DFT code, once with HSE06 and twice with dielectric-dependent PBE0, 6 runs (97 atoms): 186 to 723 s each on 16 vCPUs (AMD EPYC, Intel Xeon).", "melt and quench of the insulator on the channel with PET-MAD, 10 runs (291 atoms): 1,089 to 2,167 s each on 16 vCPUs (AMD EPYC).", "r²SCAN relaxation of the stack in the DFT code, 10 runs (381 atoms): 472 to 1,121 s each on 16 vCPUs (Intel Xeon)."]}